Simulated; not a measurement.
{"formula": "Mg6RhIr2", "space_group": "P-3m1", "property": "electric field gradients and quadrupole couplings", "method": {"name": "r²SCAN", "program": "dft", "known_error": "These runs use's own PAW data, which differ from the ground state's."}, "notes": ["The gradients are for atoms at rest. Vzz is the tensor's principal value of largest size. A coupling is the size of eQVzz/h, for the isotope's tabulated quadrupole moment Q (Stone, IAEA, INDC(NDS)-0833, 2021). A site's number counts its element's sites in the structure's order.", "Spin–orbit coupling is left out, which can move the gradients at and beside Ir. In our tests it moved some heavy elements' by next to nothing, and Bi's in Bi₂Se₃ by over half."], "caution": "Some of these results are doubtful; see the notes after them.", "structure": {"cell": {"a": 4.487, "c": 8.43}, "sites": [["Mg", "2c", 0, 0, 0.2972], ["Mg", "2d", "1/3", "2/3", 0.0904], ["Mg", "2d", "1/3", "2/3", 0.432], ["Rh", "1a", 0, 0, 0], ["Ir", "2d", "1/3", "2/3", 0.7562]], "relaxed_in": "r²SCAN", "starting_structure": "a calculated one from the Alexandria database"}, "values": {"sites": {"Mg1": {"Vzz_1e21_V_per_m2": 1.67, "asymmetry": 0.0, "isotope": "25Mg", "quadrupole_coupling_size_MHz": 8.05, "highest_NQR_line_MHz": 2.41}, "Mg2": {"Vzz_1e21_V_per_m2": 0.51, "asymmetry": 0.0, "isotope": "25Mg", "quadrupole_coupling_size_MHz": 2.47, "highest_NQR_line_MHz": 0.741}, "Mg3": {"Vzz_1e21_V_per_m2": -1.46, "asymmetry": 0.0, "isotope": "25Mg", "quadrupole_coupling_size_MHz": 7.03, "highest_NQR_line_MHz": 2.11}, "Rh": {"Vzz_1e21_V_per_m2": 0.34, "asymmetry": 0.0}, "Ir": {"Vzz_1e21_V_per_m2": -6.45, "asymmetry": 0.0, "Vzz_axis": "along c (towards a neighbouring Mg)", "isotope": "191Ir", "quadrupole_coupling_size_MHz": 127, "highest_NQR_line_MHz": 63.6}}}, "ground_state": {"method": "r²SCAN", "program": "dft", "energy_above_hull_meV_per_atom": 22, "magnetic_order": "none"}, "notes_on_the_results": {"notes": ["By Löwdin's projections in the DFT code, Ir's d orbitals hold 8.76 electrons, and dxy + dx²−y² − (dxz + dyz)/2 − dz² is +0.05, with z along the axis of Vzz. These counts move charge from anions to cations, so they compare only between sites with like neighbours, and to about 0.03 electron. A positive imbalance makes Vzz more positive, but uneven p orbitals, which aren't counted, often outweigh it.", "The gradient at Ir is less sure than the known error says.", "At Mg1, Mg2, Mg3 and Rh, a coarser mesh of k-points may change the gradient by up to a quarter, or by 0.04 × 10²¹ V/m² where it is small."]}, "run_times": {"this_property": ["r²SCAN single point with electric field gradients (9 atoms, 3,087 k-points): 1.9 min on 4 vCPUs (Intel Xeon).", "r²SCAN single point with electric field gradients on a coarser k-mesh as a check (9 atoms, 1,536 k-points): 51 s on 4 vCPUs (Intel Xeon).", "r²SCAN single point (9 atoms, 726 k-points): 23 s on 4 vCPUs (AMD EPYC).", "Together these used 13 vCPU-minutes."]}}